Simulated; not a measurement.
{"subject": "A step of wet etching: the Ge–Si bond of Ge(SiH₃)(OH)F–SiH₃, attacked in water by F⁻, with 3 further water molecules", "context": "The cluster is a free molecule that stands for one site of SiGe, with no lattice to hold it. The etchant is met in ammonium fluoride and buffered HF. Clusters and etchants are crossed systematically, so this needn't be a workable etch, and one step's rate isn't a film's etch rate.", "cluster_smiles": "[OH][Ge:1]([F])([SiH3])[SiH3:2]", "etchant_smiles": "[F-:3]", "numbered_atoms": "1 is the centre, 2 leaves it, and 3 or an atom like it attacks. Protons on N, O, S and halogens are free to move, so the names are of the starting forms.", "total_charge": -1, "method": {"search": "A learned potential (OrbMol-v2), with a correction for the solvent that we fitted to DFT, searched at random for the complexes, intermediates and saddles, with protons passing directly or by way of the other molecules. It kept only paths on which the named etchant breaks the named bond, though a water may bind the centre too, and which leave the cluster's other bonds whole. So an attack by another of the molecules, on another bond or on a capping group may be faster. Most of that search ran on a quicker network that we taught to copy the potential, which then refined the lowest. All structures are closed shells, so no path by way of radicals, or of the solid's own electrons and holes, was searched.", "structures_and_vibrations": "B3LYP-D4 in PySCF, in a C-PCM continuum of water with SMD's radii (but at least 2 Å for metals), then converged the lowest candidates, followed each saddle downhill to both its ends by relaxations in short steps, and gave the vibrations, by differences of its forces. Its basis is def2-SVP on H to F, and def2-TZVP on heavier atoms without the main groups' f functions, with diffuse functions on N, chalcogens and halogens. Every structure, vibration and energy here is from DFT or beyond. ", "energies": "Final energies are single points by PySCF, in the def2-TZVPD basis with density fitting, in SMD's continuum of water at 25 °C, with SMD18's radii for Br and I and at least 2 Å for each metal. Elements past Kr have def2's scalar-relativistic core potentials, and there is no other relativity, no spin–orbit coupling and no counterpoise correction. The second continuum is C-PCM, with 1.2 times the van der Waals radii (1.32 Å for H, and at least 2.4 Å for metals) and no surface tensions. The values in a vacuum are on the same structures. There most ions with two or more negative charges don't bind their last electrons, which only the basis holds in. CCSD(T) is a composite estimate of its basis limit in a vacuum, with ωB97M-V's solvation energy added: Hartree–Fock in quadruple zeta, MP2's correlation extrapolated from triple and quadruple zeta (both by PySCF), and Psi4's DLPNO-CCSD(T) less its local MP2 in triple zeta, with its normal cut-offs, but for a tight one on pairs and looser ones on triples. The bases are jun-cc-pV(n+d)Z for H, B to F and Al to Cl, cc-pwCVnZ for the d block, and aug-cc-pwCVnZ less its highest diffuse shell for the heavier p block, with core potentials from Cu on. The d block's outer cores and the heavier p block's d shells are correlated, and other cores are frozen. On 14 small reactions of ours, the local approximation was 0.014 eV (0.6% of their mean size) from canonical CCSD(T) on average, and at most 0.04 eV (3%), and bound every complex a little too weakly.", "charges_and_bond_orders": "Charges, Wiberg's bond orders (both in intrinsic atomic orbitals) and frontier levels are ωB97M-V's in SMD. Atoms are numbered by their lines in that point's own structure, and angles are in degrees.", "free_energies": "A free energy adds to each method's energy the zero-point and thermal terms of a rigid rotor and harmonic oscillator, with Grimme's free-rotor entropy for soft modes, at 1 mol/L. Each state is the lowest arrangement that was found for it, with no symmetry number or entropy of conformers, so values are for one bond. Changes of conformer and of hydrogen bonds, the moves of protons away from an intermediate's centre or within the reactants' and products' complexes, and a metal's uptake of water are all taken to be fast.", "barriers_and_rates": "The barrier is the largest rise in free energy along the path, from the separate reactants, their complex, or any intermediate that is reached before that rise's top. B3LYP-D4, with estimated thermal terms, judges which minima off the path are so reached. But where such a minimum seemed deep enough to raise the barrier, and its way in lay within about 30 kJ/mol of that top, ωB97M-V at 25 °C settles it for all methods. Every method's barrier is along the path that is lowest by ωB97M-V, which needn't be its own lowest. Rates are Eyring's, with no tunnelling or recrossing. The continuum is that of pure water at 25 °C at every temperature, which is a rough stand-in for a hot or concentrated bath, and its own entropy is counted in the energy. Bringing molecules together costs a gas's entropy here, so a barrier from the separate reactants probably grows too fast with temperature, by roughly 15 kJ/mol in 100 K, and these rates give no reliable activation energy."}, "known_errors": "These calculations missed their check against measurements, in every method. On 31 measured rates of molecules in water, ωB97M-V's barriers are 13 kJ/mol (17%) off on average, which is over a hundredfold in rate. It orders 49 of 53 clearly different pairs of molecules' rates rightly, but its differences are about as far off as the measured ones are large. Against 19 etch rates of Si, Ge and their compounds, each taken as one site's barrier, it's 27 kJ/mol (30%) off, and orders only 16 of 21 clear pairs rightly, so it doesn't predict selectivities. Its 22 activation energies are 30 kJ/mol (51%) too low on average. No molecule tested an oxidation, fluoride's attack on Si, or any bond of Si or Ge but Si–O, and nothing tested HfO₂, ZrO₂, a low-k film or any III–V compound but AlN. For bonds of Ge, ωB97M-V rightly makes SiGe slower than Si in TMAH, but with a barrier 40 kJ/mol (46%) too high. That of Ge in H₂O₂ is 57 (83%) too high, which wrongly makes it slower than Si there, though it really etches far faster. In our own tests, three new searches in place of the one, with an earlier and less thorough way of following them up, moved 102 barriers by 4 kJ/mol (6%) on average, 13 of them by over 10, and by at most 26. Converging and vibrating the structures again in a triple-zeta basis on every atom moved 21 smaller cases' barriers by 1.2 kJ/mol (1.4%) on average, and by at most 4. The forces leave out the grid's response. Adding it, on a finer grid, moved 34 structures' free energies by 0.3 kJ/mol on average (0.4% of a typical barrier), and by at most 3.", "separate_reactants": {"about": "The zero of every level is the cluster alone at 1 mol/L, and the etchant together with its waters at 1 mol/L, each in the continuum.", "cluster": {"centre": "Ge2", "centre's_charge": 0.91, "centre's_neighbours": [{"atoms": "Ge2–Si5", "group": "SiH₃, which leaves", "length_ang": 2.404, "bond_order": 0.94, "charge": 0.44}, {"atoms": "Ge2–O1", "group": "OH", "length_ang": 1.812, "bond_order": 0.79, "charge": -0.87, "hydrogen_bonds_accepted": 0, "angle_from_the_leaving_atom": 105}, {"atoms": "Ge2–F3", "group": "F", "length_ang": 1.821, "bond_order": 0.57, "charge": -0.61, "hydrogen_bonds_accepted": 0, "angle_from_the_leaving_atom": 104}, {"atoms": "Ge2–Si4", "group": "SiH₃", "length_ang": 2.411, "bond_order": 0.93, "charge": 0.43, "angle_from_the_leaving_atom": 127}], "highest_filled_eV": -9.652, "lowest_empty_eV": 0.8}, "etchant_with_its_waters": {"molecules": "F⁻ + 3 H₂O", "highest_filled_eV": -11.043, "imaginary_modes_counted_as_real_per_cm": ["44i"]}}, "mechanism": "associative: the centre takes a new group, and the bond breaks afterwards", "lowest_path_found": [{"point": "the reactants' complex", "molecules": "GeSi₂H₇OF + F⁻ + 3 H₂O", "free_energy_at_25_C_kJ_per_mol": {"ωB97M-V": 24.6, "PBE0-D3(BJ)": 22.6, "r²SCAN-D4": 17.6, "LC-ωPBE-D3(BJ)": 28.2, "ωB97M-V in C-PCM": 24.3}, "energy_without_thermal_terms_by_ωB97M-V_kJ_per_mol": -45.4, "centre": "Ge2", "centre's_charge": 0.89, "centre's_neighbours": [{"atoms": "Ge2–Si5", "group": "SiH₃, which leaves", "length_ang": 2.41, "bond_order": 0.93, "charge": 0.41}, {"atoms": "Ge2–O1", "group": "OH", "length_ang": 1.796, "bond_order": 0.82, "charge": -0.87, "hydrogen_bonds_accepted": 1, "angle_from_the_leaving_atom": 112}, {"atoms": "Ge2–F3", "group": "F", "length_ang": 1.835, "bond_order": 0.55, "charge": -0.59, "hydrogen_bonds_accepted": 1, "angle_from_the_leaving_atom": 103}, {"atoms": "Ge2–Si4", "group": "SiH₃", "length_ang": 2.404, "bond_order": 0.95, "charge": 0.45, "angle_from_the_leaving_atom": 125}]}, {"point": "held point 1", "what": "No lower saddle was found for this part, in which Ge2–F6 forms. In its place this is the structure relaxed with Ge2–F6 held apart, from which DFT falls to the bonded side when it's let go.", "force_left_on_that_bond_eV_per_ang": 0.08, "free_energy_at_25_C_kJ_per_mol": {"ωB97M-V": 39.9, "PBE0-D3(BJ)": 39.4, "r²SCAN-D4": 33.2, "LC-ωPBE-D3(BJ)": 44.2, "ωB97M-V in C-PCM": 33.0}, "energy_without_thermal_terms_by_ωB97M-V_kJ_per_mol": -34.7, "centre": "Ge2", "centre's_charge": 0.9, "centre's_neighbours": [{"atoms": "Ge2–Si5", "group": "SiH₃, which leaves", "length_ang": 2.411, "bond_order": 0.93, "charge": 0.44}, {"atoms": "Ge2–O1", "group": "OH", "length_ang": 1.807, "bond_order": 0.79, "charge": -0.86, "hydrogen_bonds_accepted": 1, "angle_from_the_leaving_atom": 115}, {"atoms": "Ge2–F3", "group": "F", "length_ang": 1.826, "bond_order": 0.56, "charge": -0.62, "hydrogen_bonds_accepted": 0, "angle_from_the_leaving_atom": 104}, {"atoms": "Ge2–Si4", "group": "SiH₃", "length_ang": 2.408, "bond_order": 0.94, "charge": 0.42, "angle_from_the_leaving_atom": 124}, {"atoms": "Ge2–F6", "group": "F", "length_ang": 3.367, "bond_order": 0, "charge": -0.72, "hydrogen_bonds_accepted": 2, "angle_from_the_leaving_atom": 61}]}, {"point": "intermediate 1", "what": "an adduct", "molecules": "GeSi₂H₇OF₂⁻ + 3 H₂O", "free_energy_at_25_C_kJ_per_mol": {"ωB97M-V": 12.4, "PBE0-D3(BJ)": 20.5, "r²SCAN-D4": 8.9, "LC-ωPBE-D3(BJ)": 22.0, "ωB97M-V in C-PCM": 9.5}, "energy_without_thermal_terms_by_ωB97M-V_kJ_per_mol": -63.6, "centre": "Ge2", "centre's_charge": 0.92, "centre's_neighbours": [{"atoms": "Ge2–Si5", "group": "SiH₃, which leaves", "length_ang": 2.395, "bond_order": 0.94, "charge": 0.42}, {"atoms": "Ge2–O1", "group": "OH", "length_ang": 1.848, "bond_order": 0.69, "charge": -0.84, "hydrogen_bonds_accepted": 1, "angle_from_the_leaving_atom": 114}, {"atoms": "Ge2–F3", "group": "F", "length_ang": 2.015, "bond_order": 0.35, "charge": -0.67, "hydrogen_bonds_accepted": 1, "angle_from_the_leaving_atom": 89}, {"atoms": "Ge2–Si4", "group": "SiH₃", "length_ang": 2.402, "bond_order": 0.93, "charge": 0.4, "angle_from_the_leaving_atom": 127}, {"atoms": "Ge2–F6", "group": "F", "length_ang": 1.952, "bond_order": 0.4, "charge": -0.66, "hydrogen_bonds_accepted": 1, "angle_from_the_leaving_atom": 96}]}, {"point": "saddle 1", "what": "Between the two ends of its descents, Ge2–O9 forms and Ge2–Si5 breaks.", "unstable_mode_per_cm": "64i", "that_mode_mostly_changes": ["Ge2–Si5"], "free_energy_at_25_C_kJ_per_mol": {"ωB97M-V": 126.8, "PBE0-D3(BJ)": 134.6, "r²SCAN-D4": 127.0, "LC-ωPBE-D3(BJ)": 148.3, "ωB97M-V in C-PCM": 121.0}, "energy_without_thermal_terms_by_ωB97M-V_kJ_per_mol": 64.0, "centre": "Ge2", "centre's_charge": 1.35, "centre's_neighbours": [{"atoms": "Ge2–Si5", "group": "SiH₃, which leaves", "length_ang": 3.532, "bond_order": 0.12, "charge": -0.28}, {"atoms": "Ge2–O1", "group": "OH", "length_ang": 1.786, "bond_order": 0.79, "charge": -0.86, "hydrogen_bonds_accepted": 0, "angle_from_the_leaving_atom": 73}, {"atoms": "Ge2–F3", "group": "F", "length_ang": 1.792, "bond_order": 0.59, "charge": -0.6, "hydrogen_bonds_accepted": 0, "angle_from_the_leaving_atom": 171}, {"atoms": "Ge2–Si4", "group": "SiH₃", "length_ang": 2.382, "bond_order": 0.91, "charge": 0.46, "angle_from_the_leaving_atom": 77}, {"atoms": "Ge2–F6", "group": "F", "length_ang": 1.828, "bond_order": 0.54, "charge": -0.59, "hydrogen_bonds_accepted": 1, "angle_from_the_leaving_atom": 85}, {"atoms": "Ge2–O9", "group": "OH₂", "length_ang": 2.683, "bond_order": 0.11, "charge": -0.78, "hydrogen_bonds_accepted": 0, "angle_from_the_leaving_atom": 101}]}, {"point": "intermediate 2", "what": "an intermediate with the bond broken and a new group on the centre", "molecules": "GeSiH₆O₂F₂ + SiH₃⁻ + 2 H₂O", "free_energy_at_25_C_kJ_per_mol": {"ωB97M-V": 122.1, "PBE0-D3(BJ)": 127.4, "r²SCAN-D4": 116.6, "LC-ωPBE-D3(BJ)": 144.4, "ωB97M-V in C-PCM": 109.5}, "energy_without_thermal_terms_by_ωB97M-V_kJ_per_mol": 58.8, "centre": "Ge2", "centre's_charge": 1.39, "centre's_neighbours": [{"atoms": "Ge2–Si5", "group": "SiH₃, which leaves", "length_ang": 4.438, "bond_order": 0, "charge": -0.28}, {"atoms": "Ge2–O1", "group": "OH", "length_ang": 1.784, "bond_order": 0.79, "charge": -0.84, "hydrogen_bonds_accepted": 1, "angle_from_the_leaving_atom": 43}, {"atoms": "Ge2–F3", "group": "F", "length_ang": 1.784, "bond_order": 0.61, "charge": -0.59, "hydrogen_bonds_accepted": 0, "angle_from_the_leaving_atom": 119}, {"atoms": "Ge2–Si4", "group": "SiH₃", "length_ang": 2.388, "bond_order": 0.91, "charge": 0.46, "angle_from_the_leaving_atom": 89}, {"atoms": "Ge2–F6", "group": "F", "length_ang": 1.81, "bond_order": 0.57, "charge": -0.61, "hydrogen_bonds_accepted": 0, "angle_from_the_leaving_atom": 131}, {"atoms": "Ge2–O9", "group": "OH₂", "length_ang": 2.535, "bond_order": 0.16, "charge": -0.77, "hydrogen_bonds_accepted": 0, "angle_from_the_leaving_atom": 51}]}, {"point": "saddle 2", "what": "Between the two ends of its descents, H21 moves from O9 to Si5.", "unstable_mode_per_cm": "676i", "that_mode_mostly_changes": ["Si5–H21", "O9–H21"], "free_energy_at_25_C_kJ_per_mol": {"ωB97M-V": 124.0, "PBE0-D3(BJ)": 126.7, "r²SCAN-D4": 110.9, "LC-ωPBE-D3(BJ)": 140.2, "ωB97M-V in C-PCM": 110.1}, "energy_without_thermal_terms_by_ωB97M-V_kJ_per_mol": 66.5, "centre": "Ge2", "centre's_charge": 1.38, "centre's_neighbours": [{"atoms": "Ge2–Si5", "group": "SiH₃, which leaves", "length_ang": 4.255, "bond_order": 0, "charge": -0.12}, {"atoms": "Ge2–O1", "group": "OH", "length_ang": 1.815, "bond_order": 0.72, "charge": -0.84, "hydrogen_bonds_accepted": 1, "angle_from_the_leaving_atom": 130}, {"atoms": "Ge2–F3", "group": "F", "length_ang": 1.899, "bond_order": 0.46, "charge": -0.67, "hydrogen_bonds_accepted": 0, "angle_from_the_leaving_atom": 140}, {"atoms": "Ge2–Si4", "group": "SiH₃", "length_ang": 2.392, "bond_order": 0.91, "charge": 0.41, "angle_from_the_leaving_atom": 67}, {"atoms": "Ge2–F6", "group": "F", "length_ang": 1.802, "bond_order": 0.58, "charge": -0.6, "hydrogen_bonds_accepted": 0, "angle_from_the_leaving_atom": 78}, {"atoms": "Ge2–O9", "group": "OH₂", "length_ang": 1.995, "bond_order": 0.45, "charge": -0.76, "hydrogen_bonds_accepted": 0, "angle_from_the_leaving_atom": 43}], "other_changing_bonds": [{"atoms": "Si5–H21", "length_ang": 1.96, "bond_order": 0.43}, {"atoms": "O9–H21", "length_ang": 1.145, "bond_order": 0.49}]}, {"point": "the products' complex", "molecules": "GeSiH₅O₂F₂⁻ + SiH₄ + 2 H₂O", "free_energy_at_25_C_kJ_per_mol": {"ωB97M-V": -25.1, "PBE0-D3(BJ)": -1.7, "r²SCAN-D4": -22.8, "LC-ωPBE-D3(BJ)": -11.5, "ωB97M-V in C-PCM": -28.4}, "energy_without_thermal_terms_by_ωB97M-V_kJ_per_mol": -91.8, "centre": "Ge2", "centre's_charge": 1.38, "centre's_neighbours": [{"atoms": "Ge2–Si5", "group": "SiH₄, which leaves", "length_ang": 4.233, "bond_order": 0, "charge": 0.58}, {"atoms": "Ge2–O1", "group": "OH", "length_ang": 1.829, "bond_order": 0.69, "charge": -0.85, "hydrogen_bonds_accepted": 1}, {"atoms": "Ge2–F3", "group": "F", "length_ang": 1.953, "bond_order": 0.39, "charge": -0.65, "hydrogen_bonds_accepted": 1}, {"atoms": "Ge2–Si4", "group": "SiH₃", "length_ang": 2.389, "bond_order": 0.9, "charge": 0.38}, {"atoms": "Ge2–F6", "group": "F", "length_ang": 1.891, "bond_order": 0.45, "charge": -0.66, "hydrogen_bonds_accepted": 0}, {"atoms": "Ge2–O9", "group": "OH", "length_ang": 1.814, "bond_order": 0.73, "charge": -0.89, "hydrogen_bonds_accepted": 0}]}], "barrier": {"at_25_C_kJ_per_mol": {"ωB97M-V": 126.8, "PBE0-D3(BJ)": 134.6, "r²SCAN-D4": 127.0, "LC-ωPBE-D3(BJ)": 148.3, "ωB97M-V in C-PCM": 121.0}, "range_over_the_methods_kJ_per_mol": 27.3, "that_range_as_percent_of_ωB97M-V's_barrier": 22, "by_ωB97M-V_it_runs": "from the separate reactants to saddle 1", "its_parts_by_ωB97M-V_kJ_per_mol": {"energy_in_a_vacuum": -21.4, "the_continuum": 85.4, "zero_point_energy": 5.3, "thermal_enthalpy": -0.8, "minus_T_times_entropy": 58.2}, "the_same_rise_by_the_structures'_B3LYP-D4_kJ_per_mol": 159.6}, "rates": [{"celsius": 25, "barrier_by_ωB97M-V_kJ_per_mol": 126.8, "log10_of_the_rate_per_second_with_1_mol_per_L_of_etchant": {"ωB97M-V": -9.4, "PBE0-D3(BJ)": -10.8, "r²SCAN-D4": -9.5, "LC-ωPBE-D3(BJ)": -13.2, "ωB97M-V in C-PCM": -8.4}, "log10_of_the_dilute_rate_constant_from_the_separate_reactants_by_ωB97M-V_L_per_mol_s": -9.4}, {"celsius": 80, "barrier_by_ωB97M-V_kJ_per_mol": 137.0, "log10_of_the_rate_per_second_with_1_mol_per_L_of_etchant": {"ωB97M-V": -7.4, "PBE0-D3(BJ)": -8.6, "r²SCAN-D4": -7.4, "LC-ωPBE-D3(BJ)": -10.6, "ωB97M-V in C-PCM": -6.5}}], "another_path": {"mechanism": "associative: the centre takes a new group, and the bond breaks afterwards", "points": ["the reactants' complex", "held point 1", "intermediate 1", {"point": "saddle 3", "what": "Between the two ends of its descents, Ge2–Si5 breaks.", "unstable_mode_per_cm": "57i", "that_mode_mostly_changes": ["Ge2–Si5"], "free_energy_at_25_C_kJ_per_mol": {"ωB97M-V": 128.5, "PBE0-D3(BJ)": 133.8, "r²SCAN-D4": 125.9, "LC-ωPBE-D3(BJ)": 149.1, "ωB97M-V in C-PCM": 117.2}, "energy_without_thermal_terms_by_ωB97M-V_kJ_per_mol": 62.4, "centre": "Ge2", "centre's_charge": 1.35, "centre's_neighbours": [{"atoms": "Ge2–Si5", "group": "SiH₃, which leaves", "length_ang": 3.454, "bond_order": 0.14, "charge": -0.25}, {"atoms": "Ge2–O1", "group": "OH", "length_ang": 1.779, "bond_order": 0.81, "charge": -0.88, "hydrogen_bonds_accepted": 0, "angle_from_the_leaving_atom": 93}, {"atoms": "Ge2–F3", "group": "F", "length_ang": 1.809, "bond_order": 0.57, "charge": -0.61, "hydrogen_bonds_accepted": 0, "angle_from_the_leaving_atom": 166}, {"atoms": "Ge2–Si4", "group": "SiH₃", "length_ang": 2.379, "bond_order": 0.91, "charge": 0.45, "angle_from_the_leaving_atom": 73}, {"atoms": "Ge2–F6", "group": "F", "length_ang": 1.793, "bond_order": 0.59, "charge": -0.59, "hydrogen_bonds_accepted": 0, "angle_from_the_leaving_atom": 74}]}, {"point": "intermediate 3", "what": "an intermediate with the bond broken and a new group on the centre", "molecules": "GeSiH₄OF₂ + SiH₃⁻ + 3 H₂O", "free_energy_at_25_C_kJ_per_mol": {"ωB97M-V": 122.4, "PBE0-D3(BJ)": 127.8, "r²SCAN-D4": 117.3, "LC-ωPBE-D3(BJ)": 144.6, "ωB97M-V in C-PCM": 109.7}, "energy_without_thermal_terms_by_ωB97M-V_kJ_per_mol": 58.5, "centre": "Ge2", "centre's_charge": 1.39, "centre's_neighbours": [{"atoms": "Ge2–Si5", "group": "SiH₃, which leaves", "length_ang": 4.402, "bond_order": 0, "charge": -0.28}, {"atoms": "Ge2–O1", "group": "OH", "length_ang": 1.783, "bond_order": 0.79, "charge": -0.84, "hydrogen_bonds_accepted": 1, "angle_from_the_leaving_atom": 44}, {"atoms": "Ge2–F3", "group": "F", "length_ang": 1.783, "bond_order": 0.61, "charge": -0.59, "hydrogen_bonds_accepted": 0, "angle_from_the_leaving_atom": 121}, {"atoms": "Ge2–Si4", "group": "SiH₃", "length_ang": 2.387, "bond_order": 0.91, "charge": 0.46, "angle_from_the_leaving_atom": 87}, {"atoms": "Ge2–F6", "group": "F", "length_ang": 1.808, "bond_order": 0.57, "charge": -0.61, "hydrogen_bonds_accepted": 0, "angle_from_the_leaving_atom": 131}], "imaginary_modes_counted_as_real_per_cm": ["50i"]}, {"point": "saddle 4", "what": "Between the two ends of its descents, H10 moves from O1 to Si5.", "unstable_mode_per_cm": "1038i", "that_mode_mostly_changes": ["O1–H10", "Si5–H10"], "free_energy_at_25_C_kJ_per_mol": {"ωB97M-V": 127.3, "PBE0-D3(BJ)": 124.8, "r²SCAN-D4": 112.1, "LC-ωPBE-D3(BJ)": 142.0, "ωB97M-V in C-PCM": 120.6}, "energy_without_thermal_terms_by_ωB97M-V_kJ_per_mol": 79.5, "centre": "Ge2", "centre's_charge": 1.4, "centre's_neighbours": [{"atoms": "Ge2–Si5", "group": "SiH₃, which leaves", "length_ang": 4.078, "bond_order": 0, "charge": -0.07}, {"atoms": "Ge2–O1", "group": "OH", "length_ang": 1.745, "bond_order": 0.91, "charge": -0.9, "hydrogen_bonds_accepted": 1, "angle_from_the_leaving_atom": 45}, {"atoms": "Ge2–F3", "group": "F", "length_ang": 1.799, "bond_order": 0.58, "charge": -0.57, "hydrogen_bonds_accepted": 1, "angle_from_the_leaving_atom": 130}, {"atoms": "Ge2–Si4", "group": "SiH₃", "length_ang": 2.395, "bond_order": 0.91, "charge": 0.43, "angle_from_the_leaving_atom": 78}, {"atoms": "Ge2–F6", "group": "F", "length_ang": 1.79, "bond_order": 0.6, "charge": -0.59, "hydrogen_bonds_accepted": 0, "angle_from_the_leaving_atom": 127}], "other_changing_bonds": [{"atoms": "O1–H10", "length_ang": 1.184, "bond_order": 0.44}, {"atoms": "Si5–H10", "length_ang": 1.905, "bond_order": 0.48}]}, "the products' complex"], "barrier_at_25_C_kJ_per_mol": {"ωB97M-V": 128.5, "PBE0-D3(BJ)": 133.8, "r²SCAN-D4": 125.9, "LC-ωPBE-D3(BJ)": 149.1, "ωB97M-V in C-PCM": 120.6}}, "net_reaction": {"about": "That bond's reaction with the neutral reagent, between separate molecules in the continuum with no explicit water, each at 1 mol/L but for water, which is pure. Against eight measured equilibria, ωB97M-V's net reactions are 28 kJ/mol (109%) too favourable for the four in which HF replaces a borate's OH, and 6 (47%) off on average for the rest. Against the NBS tables (Wagman et al., J. Phys. Chem. Ref. Data 11, Suppl. 2, 1982), ωB97M-V in SMD hydrates a lone HF 14 kJ/mol (43%) too weakly, and a water 4 kJ/mol (16%) too strongly, which by itself makes the side with HF too high.", "smiles": "F + [OH][Ge]([F])([SiH3])[SiH3] >> [OH][Ge]([F])([F])[SiH3] + [SiH4]", "free_energy_at_25_C_kJ_per_mol": {"ωB97M-V": -68.2, "PBE0-D3(BJ)": -51.1, "r²SCAN-D4": -66.9, "LC-ωPBE-D3(BJ)": -58.8, "CCSD(T)": -59.9, "ωB97M-V in C-PCM": -67.2}, "energy_without_thermal_terms_by_ωB97M-V_kJ_per_mol": -57.0}, "starts_in_the_search": 8302, "doubts": ["Some of these results are doubtful; see the notes after them."], "series": ["Ge(SiH₃)–SiH₃, with OH or F on the centre, in which what changes is the number of F groups on the centre", "Ge(SiH₃)(OH)F–SiH₃ with each etchant"], "structures_ang": {"the separate cluster": ["O -0.848 0.313 -1.930", "Ge -0.339 -0.242 -0.282", "F -1.429 -1.676 -0.009", "Si -0.994 1.308 1.446", "Si 1.840 -1.202 -0.611", "H -1.659 0.847 -1.923", "H -0.718 0.681 2.760", "H -2.442 1.588 1.293", "H -0.202 2.551 1.288", "H 2.783 -0.117 -0.976", "H 2.266 -1.853 0.650", "H 1.742 -2.198 -1.706"], "the reactants' complex": ["O -1.167 -0.554 0.702", "Ge -0.804 -0.213 -1.024", "F -1.812 1.286 -1.351", "Si -1.873 -1.946 -2.302", "Si 1.459 0.549 -1.355", "F -0.219 1.243 2.242", "O -0.963 3.191 0.639", "O 2.096 0.164 2.597", "O 0.993 -2.227 1.617", "H -0.802 0.155 1.322", "H -1.749 -1.622 -3.744", "H -1.196 -3.232 -2.006", "H -3.300 -2.007 -1.904", "H 1.787 1.578 -0.342", "H 2.364 -0.618 -1.221", "H 1.561 1.116 -2.722", "H -1.326 2.690 -0.112", "H -0.661 2.484 1.267", "H 2.722 0.591 1.994", "H 1.228 0.643 2.457", "H 1.491 -1.453 1.965", "H 0.170 -1.817 1.282"], "held point 1": ["O 1.467 0.912 -0.410", "Ge 0.998 -0.756 -0.926", "F 2.468 -1.184 -1.923", "Si -0.716 -0.598 -2.610", "Si 0.996 -2.396 0.841", "F -0.876 -0.227 1.821", "O 1.188 1.151 2.260", "O -2.497 1.307 0.605", "O -0.647 2.677 -0.967", "H 1.494 1.010 0.581", "H -2.022 -0.314 -1.973", "H -0.357 0.476 -3.569", "H -0.774 -1.904 -3.314", "H 1.547 -1.847 2.098", "H -0.362 -2.955 1.016", "H 1.893 -3.483 0.362", "H 0.355 0.582 2.163", "H 1.806 0.617 2.780", "H -1.872 0.691 1.107", "H -2.896 1.871 1.283", "H 0.149 2.125 -0.804", "H -1.342 2.243 -0.419"], "intermediate 1": ["O 0.366 -1.498 -0.129", "Ge 0.976 0.218 0.184", "F 0.424 -0.095 2.097", "Si -0.569 2.053 0.072", "Si 3.262 0.305 0.890", "F 1.342 0.297 -1.732", "O -2.224 -1.369 -0.868", "O -2.214 -0.829 2.053", "O -1.044 0.106 -3.062", "H 0.281 -1.942 0.730", "H -0.478 2.834 1.332", "H -0.234 2.946 -1.067", "H -1.962 1.568 -0.089", "H 3.606 -0.978 1.557", "H 3.431 1.412 1.867", "H 4.188 0.523 -0.250", "H -1.266 -1.508 -0.643", "H -2.558 -2.244 -1.113", "H -1.267 -0.575 2.121", "H -2.344 -1.009 1.102", "H -1.565 -0.388 -2.397", "H -0.152 0.170 -2.658"], "saddle 1": ["O 2.015 0.929 0.498", "Ge 1.146 0.379 -0.962", "F 2.555 0.249 -2.061", "Si -0.559 -1.186 -1.522", "Si -1.300 0.903 1.532", "F 0.588 1.984 -1.637", "O -2.081 2.811 -1.661", "O 0.878 -1.747 2.216", "O 2.100 -2.018 -0.225", "H 1.336 0.990 1.202", "H -1.751 -0.397 -1.899", "H -0.815 -2.054 -0.359", "H -0.058 -1.959 -2.684", "H -2.437 1.055 0.528", "H -2.105 0.232 2.635", "H -1.320 2.322 2.080", "H 0.318 -0.975 1.964", "H -1.139 2.559 -1.709", "H 0.245 -2.455 2.412", "H -2.416 2.282 -0.916", "H 1.746 -2.018 0.698", "H 3.056 -1.887 -0.129"], "intermediate 2": ["O -0.441 -1.390 0.443", "Ge 1.149 -1.395 -0.365", "F 2.353 -0.805 0.812", "Si 1.583 -0.966 -2.674", "Si -2.717 0.743 -0.780", "F 1.528 -3.140 -0.071", "O 1.004 1.896 2.081", "O -0.336 -0.320 3.003", "O 0.734 1.100 -0.537", "H -1.068 -0.701 0.052", "H 1.882 -2.257 -3.335", "H 2.744 -0.052 -2.726", "H 0.358 -0.347 -3.221", "H -2.909 1.489 -2.096", "H -3.440 1.734 0.123", "H -3.861 -0.249 -0.948", "H 0.524 1.137 2.498", "H 0.472 2.678 2.294", "H -0.375 -0.788 2.136", "H 0.203 -0.889 3.572", "H -0.250 1.085 -0.644", "H 0.864 1.439 0.385"], "saddle 2": ["O 2.381 -0.063 0.222", "Ge 0.933 -0.558 -0.755", "F 1.964 -1.921 -1.584", "Si 0.249 0.286 -2.886", "Si -3.044 0.954 -0.734", "F 0.026 -1.861 0.097", "O -0.258 0.303 2.976", "O 2.319 -0.578 2.921", "O -0.124 0.763 0.302", "H 3.161 -0.534 -0.117", "H -0.754 -0.662 -3.424", "H -0.334 1.640 -2.751", "H 1.442 0.316 -3.765", "H -4.182 0.701 0.237", "H -3.453 0.009 -1.848", "H -3.515 2.266 -1.335", "H 0.647 -0.085 3.081", "H -0.870 -0.426 3.160", "H 2.382 -0.434 1.945", "H 2.425 -1.534 3.041", "H -1.206 0.841 -0.063", "H -0.188 0.579 1.282"], "the products' complex": ["O -1.039 1.206 0.739", "Ge 0.748 1.336 0.370", "F 1.052 0.917 2.254", "Si 2.083 -0.551 -0.230", "Si -1.336 -0.448 -2.853", "F 0.334 1.879 -1.393", "O 0.032 -1.400 3.253", "O -1.861 -1.386 1.149", "O 1.421 2.993 0.679", "H -1.538 1.526 -0.030", "H 1.378 -1.783 0.198", "H 2.327 -0.594 -1.691", "H 3.378 -0.452 0.489", "H -2.137 -1.488 -3.551", "H -2.253 0.602 -2.350", "H -0.624 -1.085 -1.721", "H -0.364 0.128 -3.812", "H -0.663 -1.538 2.573", "H -1.591 -0.453 0.962", "H -1.513 -1.893 0.400", "H 1.711 3.045 1.603", "H 0.453 -0.562 2.961"], "saddle 3": ["O 1.492 0.498 -1.428", "Ge -0.252 0.806 -1.603", "F -0.387 0.339 -3.345", "Si -2.087 -0.159 -0.436", "Si -0.441 2.362 1.475", "F -0.348 2.562 -1.952", "O 0.896 -2.765 0.930", "O -0.176 -2.324 -1.579", "O 1.731 -0.169 1.240", "H 0.568 -2.206 -2.187", "H -1.547 -0.969 0.670", "H -2.915 0.965 0.054", "H -2.878 -0.981 -1.386", "H -1.158 2.182 2.807", "H 0.585 3.399 1.917", "H -1.437 3.301 0.821", "H 1.734 0.241 -0.507", "H 1.244 -1.862 1.128", "H 0.244 -2.524 -0.709", "H 1.674 -3.342 0.938", "H 2.453 0.137 1.811", "H 1.003 0.510 1.340"], "intermediate 3": ["O -0.524 -1.371 0.475", "Ge 0.359 -1.454 -1.071", "F 2.098 -1.426 -0.679", "Si -0.287 -0.479 -3.152", "Si -2.462 1.329 0.846", "F 0.295 -3.250 -1.273", "O 2.373 1.177 1.486", "O 1.224 -1.052 2.609", "O 0.666 1.064 -0.676", "H -1.055 -0.513 0.562", "H -0.750 -1.566 -4.045", "H 0.914 0.189 -3.697", "H -1.374 0.475 -2.852", "H -2.466 2.829 0.574", "H -2.901 1.390 2.303", "H -3.820 1.014 0.232", "H 3.292 0.957 1.271", "H 2.022 0.381 1.957", "H 0.558 -1.216 1.900", "H 0.705 -0.859 3.404", "H -0.198 1.249 -0.233", "H 1.328 1.133 0.058"], "saddle 4": ["O 0.982 0.766 0.484", "Ge 1.579 -0.739 -0.166", "F 1.226 -2.006 1.061", "Si 1.013 -1.489 -2.369", "Si -0.752 2.305 -1.555", "F 3.353 -0.704 0.063", "O -1.144 -1.520 2.552", "O -0.085 0.992 2.965", "O -2.240 -0.667 0.116", "H 0.273 1.330 -0.279", "H -0.460 -1.430 -2.471", "H 1.531 -2.867 -2.513", "H 1.671 -0.549 -3.303", "H -0.762 3.804 -1.357", "H -2.226 2.039 -1.764", "H -0.250 2.208 -2.979", "H -0.811 -0.635 2.838", "H -0.357 -1.930 2.152", "H 0.365 0.939 2.081", "H 0.634 1.049 3.612", "H -1.665 0.070 -0.151", "H -1.874 -0.965 0.981"]}, "notes_on_the_results": {"doubts": ["The structures' own method gives a barrier 33 kJ/mol higher, so ωB97M-V's own saddle may lie elsewhere."]}, "run_times": ["search by a learned potential (OrbMol-v2) plus a model of solvation, 3 runs (10 to 22 atoms): 20 to 1,098 s each on 16 vCPUs (AMD EPYC, Intel Xeon).", "convergence of saddles, with the descents to their ends, by B3LYP-D4 in C-PCM water, in PySCF, 7 runs (22 atoms): 104 to 972 s each on 8 vCPUs (AMD EPYC, Intel Xeon).", "relaxation of the lowest candidates by B3LYP-D4 in C-PCM water, in PySCF, 5 runs (22 atoms): 265 to 757 s each on 8 vCPUs (AMD EPYC, Intel Xeon).", "vibrations by B3LYP-D4 in C-PCM water, in PySCF, 10 runs (22 atoms): 373 to 573 s each on 16 vCPUs (AMD EPYC, Intel Xeon).", "relaxation of the lowest candidates by B3LYP-D4 in C-PCM water, in PySCF, 5 runs (2 to 12 atoms): 12 to 149 s each on 4 vCPUs (AMD EPYC, Intel Xeon).", "vibrations by B3LYP-D4 in C-PCM water, in PySCF, 5 runs (2 to 12 atoms): 7 to 341 s each on 4 vCPUs (AMD EPYC, Intel Xeon).", "search by a learned potential (OrbMol-v2) plus a model of solvation, 3 runs (2 to 9 atoms): 11 to 177 s each on 4 vCPUs (AMD EPYC).", "def2-TZVPD single points in PySCF, in four functionals in SMD water, and in ωB97M-V also in C-PCM and a vacuum, 15 runs (2 to 22 atoms): 11 to 735 s each on 4 vCPUs (AMD EPYC, Intel Xeon)."]}